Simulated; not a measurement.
{"formula": "HfCoPdZn", "space_group": "F-43m", "property": "altermagnetism and spin splitting", "method": {"name": "r²SCAN", "program": "dft", "known_error": "Its classing of a given order agreed with a second analysis for all 137 antiferromagnets in our tests, so it is as sure as the calculated order and structure."}, "notes": ["The values leave out spin–orbit coupling.", "The remaining notes are on the crystal's structure and ground state.", "r²SCAN puts the magnetic metals Cr, Fe and Co too low in energy beside many of their compounds, so one that has been made can seem unstable, most of all where that element is among its competing phases.", "r²SCAN can give a metal moments that are too large, or that the real one lacks, and can choose the wrong order."], "caution": "The crystal's structure or ground state is in some doubt; see the notes after the results.", "values": {"is_altermagnet": false, "largest_spin_moment_within_a_sphere_μB": 1.51}, "structure": {"cell": {"a": 6.209}, "sites": [["Hf", "4a", 0, 0, 0], ["Co", "4c", 0.25, 0.25, 0.25], ["Pd", "4d", 0.75, 0.75, 0.75], ["Zn", "4b", 0.5, 0.5, 0.5]], "relaxed_in": "r²SCAN", "starting_structure": "a calculated one from the Alexandria database"}, "ground_state": {"method": "r²SCAN", "program": "dft", "energy_above_hull_meV_per_atom": 47, "magnetic_order": "antiferromagnetic"}, "notes_on_the_results": {"notes": ["In the calculated order, spins are opposed in 2/3 of the Co–Co pairs at 4.39 Å and in none at 6.21 Å. The real crystal's pattern can be another.", "It isn't an altermagnet, since a translation takes one spin's atoms to the other's, which makes the two spins' bands the same at every k-point. None of the orders that were searched is one.", "The remaining notes are on the crystal's structure and ground state.", "The crystal's relaxation moved far from the starting structure.", "The crystal's relaxation began in space group I-4m2 with 4 atoms in the primitive cell, and ended within 0.03 Å of the higher symmetry of space group F-43m."]}}